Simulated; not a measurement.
{"formula": "EuHI", "space_group": "P4/nmm", "property": "refractive index and optical absorption", "method": {"name": "r²SCAN+rVV10 by independent particles, moved to HSE06's gap, without excitons, local fields, phonons or spin–orbit coupling", "program": "dft", "known_error": "We have no test on magnets, and in our tests on 54 other crystals with direct gaps over 1.2 eV, it missed the refractive index measured below the gap by 3% on average."}, "notes": ["Spin–orbit coupling, which is left out, narrows the band gap by an estimated 0.22 eV, and may move the onsets by as much.", "The onsets share the error of HSE06's gap. In our tests on three rock-salt chalcogenides of divalent europium, HSE06's gap was 1 to 1.5 eV narrower than the measured one, and we have no test on its other compounds.", "The remaining notes are on the crystal's structure and ground state.", "r²SCAN can make the volume of a compound of divalent Eu 5% too small.", "r²SCAN puts europium's filled 4f states too high, so the real gap may be much wider than r²SCAN's.", "With spin–orbit coupling a gap in r²SCAN+rVV10 is usually too narrow, so it needn't be nearer the real one than the gap without.", "r²SCAN+rVV10 can choose the wrong magnetic order, or give one to a crystal that really has none."], "structure": {"origin_choice": 2, "cell": {"a": 4.207, "c": 8.334}, "sites": [["Eu", "2c", 0.25, 0.25, 0.1499], ["H", "2a", 0.75, 0.25, 0], ["I", "2c", 0.25, 0.25, 0.6718]], "relaxed_in": "r²SCAN+rVV10", "starting_structure": "a calculated one, made by putting other elements into a structure from the Materials Project or the Crystallography Open Database and relaxing it with the learned potential PET-OMat"}, "values": {"refractive_index_at_long_wavelengths": 2.16, "electronic_permittivity": 4.67, "refractive_index_at_589_nm": 2.3, "refractive_index_at_589_nm_by_polarisation": {"across c": 2.32, "along c": 2.28}, "birefringence_at_long_wavelengths": 0.032, "birefringence_at_589_nm": 0.04, "abbe_number": null, "onset_of_direct_absorption_at_1_per_μm_eV": 2.63, "onset_above_band_gap_eV": 0.05, "onset_of_direct_absorption_at_10_per_μm_eV": 2.83, "direct_absorption_at_589_nm_per_μm": 0, "efficiency_of_an_ideal_solar_cell_0.5_μm_thick_by_direct_absorption_percent": 10.0}, "ground_state": {"method": "r²SCAN+rVV10", "program": "dft", "energy_above_hull_meV_per_atom": 0, "magnetic_order": "ferromagnetic"}, "notes_on_the_results": {"notes": ["Every transition is moved up by 1.72 eV, which makes the least direct gap 2.58 eV, as in HSE06. That is also its band gap.", "The transition across r²SCAN+rVV10's least direct gap, at Z, is weak: its Kane energy 2|p|²/m is 0.21 eV, as a mean over polarisations (0.32 across c and 0.00 along c). That is summed over the 3 transitions within about 0.03 eV of the lowest. No transition at that point up to 3.0 eV higher has a mean Kane energy of 1 eV.", "The polarisations' onsets lie close together: their spread, from where one reaches 1 per μm to where all do, is 0.07 eV.", "Up to 10 eV, the mean ε₂, smoothed by 0.1 eV, has peaks of 3.2 at 3.4 eV and 7.5 at 7.6 eV.", "The mean index rises by 0.2179 from 656 to 486 nm, for an Abbe number of 6.0, which doesn't count, since the crystal absorbs at or near those wavelengths.", "Sunlight (AM1.5G) offers 5.2 mA/cm² above the band gap of 2.58 eV, of which a film 500 nm thick on a mirror, with no reflection at its front, absorbs 4.7. With only the radiative loss of a perfect absorber with that gap, a film's efficiency would be 10.0%. That is as uncertain as the absorption near the edge.", "The shift exceeds the gap that it corrects, so the strength of the absorption near the edge is uncertain. Where that absorption is strong, the index is uncertain too, even at long wavelengths. In a magnet one shift for all transitions is crude, and those within an ion's own shell, which colour many such crystals, are missing. Local fields would lower the index and the absorption most for light polarised perpendicular to its layers. In our tests on four layered semiconductors, that index less the one within the layers was 0.2 to 0.6 too high, so a large birefringence may be half the real one, and a small one many times too small or of the wrong sign. If p, d or f levels of I form a band edge, spin–orbit coupling mixes them, which can brighten a weak or forbidden transition, though not one that parity forbids. r²SCAN+rVV10 misplaces the f levels of Eu, so the transitions from or to them are unreliable."]}, "run_times": {"this_property": ["HSE06 single point with band energies (6 atoms, 75 k-points, bands at 9 k-points, spin-polarised): 23 s on 16 vCPUs (AMD EPYC).", "r²SCAN+rVV10 single point with independent-particle optics (6 atoms, 392 k-points, 196-point k-mesh for the optics, 94 bands, k·p interpolation between the k-points, spin-polarised): 51 s on 4 vCPUs (AMD EPYC).", "r²SCAN+rVV10 single point with independent-particle optics (6 atoms, 392 k-points, 1 k-point for the optics, 34 empty bands, spin-polarised): 44 s on 4 vCPUs (AMD EPYC).", "Together these used 12 vCPU-minutes."]}}